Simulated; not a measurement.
{"step": "SiBrI3* → SiBrI2* + I*", "face": "NbSi₂(10-12)", "about": "Part of a network of reactions for the thermal atomic layer deposition of NbSi2 on itself. The slab was cut from the crystal at rev-vdW-DF2's lattice (a = 4.810, c = 6.607 Å), and is 7.6 Å thick, with its lowest 52% of atoms held and Si outermost. In rev-vdW-DF2 it had the lowest surface energy, by only 1 to 3%, of 24 endings of 6 low-index faces that aren't polar, each in its smallest cell, at chemical potentials midway between those of the film's equilibria with its two neighbouring solids. In rev-vdW-DF2's tests of this slab with Cl, CO and an adatom, a finer k-mesh than the energies' moved an energy of adsorption by up to 0.006 eV (0.5%), a wider cell (where the site was the same) by 0.01 eV (1.0%), and more held layers by 0.03 eV (2.5%), where the percentages are of those energies' mean size.", "method": "Plane-wave PAW DFT in our DFT code. rev-vdW-DF2 made the structures and vibrations, from starts that learned potentials proposed, and r²SCAN+rVV10, optB88-vdW and RPBE are single points on those structures. optB88-vdW is close kin to rev-vdW-DF2, so their agreement shows little, and RPBE has no dispersion, so it binds large fragments too weakly. A star marks what is adsorbed. Each fragment is alone in its cell on a clean face, where a film that grows is crowded and rough. Energies are electronic, with no zero-point energy unless they say so. The slab is Nb27Si60, with its lowest 45 atoms held, in a cell of 1.53 nm² by 27.5 Å, with a dipole correction. Its k-mesh is 2×2 shifted for structures and 3×3 shifted for energies, which are extrapolated from a Gaussian smearing of 0.2 eV. Each energy had a search for lower electronic states. rev-vdW-DF2's also tested for a magnet, and the other methods have spin only where it found one. Wavenumbers are with the slab held still, so by the reduced mass the stretch of a bond to one of its atoms is too low, by up to about half where that atom is much the lighter. Reactants and products are each at their lowest found, and apart, from runs that aren't among those timed here. For a metal complex that any cycle doses, a whole silane, H2, O2, O3 and N2O, that is only among the forms in which it lands from the gas. Free molecules and solids were relaxed in rev-vdW-DF2 too, in cells and meshes of their own, and each method has one cutoff for them and the slab. Atoms count as bonded within 1.22 times the sum of their covalent radii plus 0.1 Å, and hollows of different stacking aren't told apart.", "search": "The learned potential PET-MAD began 18 scans and 40 guesses with the bonds half made, and refined the lowest, which it also tried at 24 other places. Another learned potential climbed from 32 copies of the lowest tops. DFT tried 4 of the lowest paths, and a lower one may exist. Moves between sites and conformers are taken to be faster than the step. One calculator jumped between all these structures, which is the likely cause of any warning on its trajectory's energy.", "known_errors": ["Against 15 barriers of small molecules on Ru, Rh, Ir and NiAl, derived from measurements (three are those of functionals that match molecular beams, one of them RPBE), the mean absolute error was 0.41 eV (46% of the mean size) in rev-vdW-DF2, 0.50 (55%) in r²SCAN+rVV10, 0.35 (39%) in optB88-vdW and 0.16 (18%) in RPBE. On average rev-vdW-DF2 put the 7 from the gas 0.56 eV (77%) too low, the 5 splittings on the surface 0.29 eV (31%) too low and the 3 recombinations 0.28 eV (22%) too high. In rev-vdW-DF2, 29 differences between them of over 0.2 eV (0.87 on average) were 58% off, and 86% had the right sign. So rev-vdW-DF2 missed our pass mark (0.2 eV and 25%, with differences under 50% off and 85% right in sign). RPBE met it. Trends between faces are barely tested. No measured case had a halogen, a precursor or a large ligand, or was on Mo or a silicide.", "A random 162 steps were searched again on PET-MAD alone, about three times as hard and from another seed. In rev-vdW-DF2 its top was over 0.1 eV lower (about 14% of a typical barrier) in 24, and that much higher in 11. Only 10 of the lower ones were converged saddles that lead to the products, and those were at most 0.5 eV lower.", "As a test of the program alone, VASP made r²SCAN+rVV10 single points on the same structures for 1099 steps of smaller fragments without spin. Its barriers differed from our DFT code's by a mean 0.004 eV (0.6% of their mean size), and by at most 0.03."], "outcome": "The top is a saddle that was converged on DFT's forces, with a negative curvature along its mode. DFT relaxations from its two sides gave the structures before and after it. Those could stop at 0.05 eV/Å, so either may be a shelf and no true minimum.", "top_above_the_reactants_eV": {"rev-vdW-DF2": 0.01, "r²SCAN+rVV10": 0.05, "optB88-vdW": 0.01, "RPBE": 0.03, "range": "0.04 eV, of values near zero (0.04 eV without RPBE)"}, "top_above_the_free_molecule_eV": {"rev-vdW-DF2": -0.88, "r²SCAN+rVV10": -0.75, "optB88-vdW": -0.92, "RPBE": 0.34, "range": "1.26 eV, 174% of their mean size (0.17 eV without RPBE)", "signs": "differ, but only by RPBE's"}, "reaction_energy_eV": {"rev-vdW-DF2": -1.65, "r²SCAN+rVV10": -1.72, "optB88-vdW": -1.57, "RPBE": -1.35, "range": "0.37 eV, 24% of their mean size (0.15 eV without RPBE)", "signs": "agree"}, "rates": {"about": "By transition-state theory, at kT/h over the highest in free energy of the top and the two sides, with no tunnelling, diffusion or count of equivalent paths. Where two fragments meet, a constant is per site, and is to be multiplied by both coverages. The adsorbate's atoms vibrate harmonically on a rigid slab, with imaginary modes and those under 50 cm⁻¹ raised to that, which understates the entropy of what is loosely bound.", "°C": [200, 300, 400], "forward": {"rev-vdW-DF2_zero_point_change_to_the_top_eV": -0.01, "rev-vdW-DF2_prefactor_over_the_top_at_300_°C_per_s": "2.2e+12", "log10_rate_constant_per_s": {"rev-vdW-DF2": [12.3, 12.3, 12.4], "r²SCAN+rVV10": [11.9, 12.0, 12.0], "optB88-vdW": [12.3, 12.3, 12.3], "RPBE": [12.1, 12.1, 12.2], "range": [0.4, 0.3, 0.4], "range_without_RPBE": [0.4, 0.3, 0.4]}}, "backward": {"rev-vdW-DF2_zero_point_change_to_the_top_eV": 0.0, "rev-vdW-DF2_prefactor_over_the_top_at_300_°C_per_s": "3.5e+12", "log10_rate_constant_per_s": {"rev-vdW-DF2": [-5.1, -2.0, 0.1], "r²SCAN+rVV10": [-6.3, -3.0, -0.7], "optB88-vdW": [-4.2, -1.3, 0.8], "RPBE": [-2.2, 0.4, 2.2], "range": [4.1, 3.4, 2.9], "range_without_RPBE": [2.1, 1.7, 1.5]}}, "from_the_gas": {"about": "Of an ideal gas that is trapped at every collision, and then either leaves or takes this step, on 15 sites a nm².", "collisions_per_site_and_s_at_10_Pa": [3700.0, 3300.0, 3100.0], "log10_chance_per_collision": {"rev-vdW-DF2": [0.0, 0.0, 0.0], "r²SCAN+rVV10": [0.0, 0.0, -0.1], "optB88-vdW": [0.0, 0.0, 0.0], "RPBE": [-9.0, -8.2, -7.6], "range": [9.0, 8.2, 7.6], "range_without_RPBE": [0.0, 0.0, 0.1]}}}, "in_rev-vdW-DF2": {"apart": {"SiBrI3*": "I to 1 Nb and 1 Si", "SiBrI2*": "Si to 1 Nb; I to 1 Nb and 1 Si", "I*": "I to 1 Nb and 1 Si"}, "along_the_path": {"before": {"eV_against_the_top_on_the_structures_mesh": 0.0, "parting_Si2–I5_Å": 2.65, "bonded": "I to 1 Nb and 1 Si"}, "top": {"eV_against_the_top_on_the_structures_mesh": 0.0, "parting_Si2–I5_Å": 2.76, "bonded": "I to 1 Si; I to 1 Nb and 1 Si"}, "after": {"eV_against_the_top_on_the_structures_mesh": -0.19, "parting_Si2–I5_Å": 3.81, "bonded": "I to 1 Si; I to 1 Nb and 1 Si"}}, "at_the_top": {"bonds_to_the_slab_Å": {"I4–Si(s)": [3.06], "I5–Si(s)": [2.84], "I5–Nb(s)": [2.92]}, "own_bonds_Å": {"Br1–Si2": 2.26, "Si2–I3": 2.51, "Si2–I4": 2.56, "Si2–I5": 2.76}, "bader_charge_e": -0.28, "bader_charges_e": {"Br1": -0.6, "Si2": 1.24, "I3": -0.34, "I4": -0.33, "I5": -0.25}, "work_function_eV": {"clean": 4.98, "with_it": 4.84}, "d_band_centre_of_the_bonded_atoms_when_clean_eV": 0.64, "largest_move_of_a_slab_atom_Å": 0.16, "wavenumbers_cm-1": "15i 17 22 25 31 40 51 62 70 76 102 109 276 323 405", "structure_Å": "Br1 0.00 0.00 5.92; Si2 0.15 0.14 3.67; I3 1.69 1.96 2.86; I4 1.20 -2.03 2.81; I5 -2.13 0.22 2.11; Si(s) 0.48 -1.25 -0.06; Nb(s) -1.26 0.55 -0.66; Si(s) -3.66 -0.68 -0.10"}}, "notes": ["SiBrI3* is taken as it lands from the gas, with no full bond from its Si to the slab. A form with one may be much lower, and may be the one in which it lands on another face.", "In RPBE the reactant lies above the free molecule at this structure, so that method's rates here mean little."], "doubts": ["Some of these results are doubtful; see the notes after them."], "notes_on_the_results": {"doubts": ["On PET-MAD the molecule broke as it landed in 17 of 112 tries, so it probably also has a faster way to split than this one."]}, "run_times": ["a search for a fragment's poses with the learned potential PET-MAD (92 atoms): 616 s on 16 vCPUs (AMD EPYC).", "a search for a step's saddles with the learned potential PET-MAD (92 atoms): 1,462 s on 16 vCPUs (AMD EPYC).", "rev-vdW-DF2 search for a saddle and its ends in our DFT code, with the learned potential PET-MAD choosing the steps, 2 runs (92 atoms): 816 to 1,700 s each on 16 vCPUs (Intel Xeon).", "rev-vdW-DF2 relaxation of a slab in our DFT code (87 atoms): 33 s on 16 vCPUs (AMD EPYC).", "rev-vdW-DF2 single point on a slab in our DFT code, with a search for lower electronic states, 3 runs (87 to 92 atoms): 26 to 355 s each on 16 vCPUs (AMD EPYC).", "r²SCAN+rVV10 single point on a slab in our DFT code, with a search for lower electronic states, 2 runs (87 to 92 atoms): 166 to 167 s each on 16 vCPUs (AMD EPYC).", "optB88-vdW single point on a slab in our DFT code, with a search for lower electronic states, 2 runs (87 to 92 atoms): 63 to 196 s each on 16 vCPUs (AMD EPYC, Intel Xeon).", "RPBE single point on a slab in our DFT code, with a search for lower electronic states, 2 runs (87 to 92 atoms): 38 to 49 s each on 16 vCPUs (AMD EPYC).", "searches for saddles and their ends with a learned potential, and not DFT (92 atoms): 24 s on one shared H100.", "rev-vdW-DF2 force constants of an adsorbate by finite differences in our DFT code (92 atoms): 1,078 s on 16 vCPUs (Intel Xeon)."]}